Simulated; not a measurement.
{"formula": "Sr2CaTe3", "space_group": "Immm", "property": "relaxed structure and formation energy", "method": {"name": "r²SCAN+rVV10", "program": "dft"}, "notes": ["A learned potential took the relaxation's first steps, and DFT finished it. No distortion of lower symmetry was looked for, except any that an order of spins or orbitals brings, so the crystal may be unstable against one.", "The values with spin–orbit coupling rest on a further run, with no atom moved. All the others leave it out.", "The hull is built from a list of measured and predicted phases of these elements, in the same method. Most of those were relaxed by a learned potential and then loosely by DFT, which in a few left the potential's cell as it was.", "A label such as Te1 counts that element's sites, in the structure's order.", "The formation energy is relative to fcc Sr (ferromagnetic in r²SCAN+rVV10, unlike the real metal; the moments lower that metal by about 8 meV per Sr atom), fcc Ca and trigonal Te.", "The gap in r²SCAN+rVV10 is typically 20 to 30% too narrow, by our tests.", "With spin–orbit coupling a gap in r²SCAN+rVV10 is usually too narrow, so it needn't be nearer the real one than the gap without."], "caution": "Some of these results are doubtful; see the notes after them.", "values": {"formation_energy_eV_per_atom": -1.992, "energy_above_hull_meV_per_atom": 10, "cohesive_energy_eV_per_atom": 4.26, "band_gap_eV": 2.01, "gap_is_direct": false, "least_direct_gap_eV": 2.63, "density_g_per_cm3": 4.68, "volume_Å3_per_atom": 35.35, "magnetic_order": "none", "formation_energy_with_spin_orbit_eV_per_atom": -1.983, "band_gap_with_spin_orbit_eV": 1.74, "least_direct_gap_with_spin_orbit_eV": 2.44, "dimensions_of_bonding": 3, "is_polar": false, "nearest_neighbours_Å": {"Ca–Te": 3.21, "Sr–Te": 3.29}, "neighbours": {"Sr": "6 Te (4 at 3.29 and 2 at 3.34 Å) [SrTe₆ octahedron]", "Ca": "6 Te (4 at 3.21 and 2 at 3.29 Å) [CaTe₆ octahedron]", "Te1": "2 Ca at 3.29 Å and 4 Sr at 3.29 Å", "Te2": "2 Ca at 3.21 Å and 4 Sr (2 at 3.29 and 2 at 3.34 Å)"}, "lowest_mixture_of_other_formulas": [{"formula": "SrTe", "space_group": "Fm-3m", "share_of_atoms": 0.667, "formation_energy_eV_per_atom": -2.04, "structure_is_from": "the Materials Project"}, {"formula": "CaTe", "space_group": "Fm-3m", "share_of_atoms": 0.333, "formation_energy_eV_per_atom": -1.927, "structure_is_from": "the Materials Project"}], "energy_above_that_mixture_meV_per_atom": 10}, "structure": {"cell": {"a": 4.634, "b": 6.577, "c": 13.918}, "sites": [["Sr", "4i", 0, 0, 0.3321], ["Ca", "2a", 0, 0, 0], ["Te", "2d", 0.5, 0, 0.5], ["Te", "4j", 0.5, 0, 0.1596]], "relaxed_in": "r²SCAN+rVV10", "before_relaxation": {"source": "a calculated one from the Alexandria database", "space_group": "Immm", "cell": {"a": 4.673, "b": 6.63, "c": 14.035}, "sites": [["Sr", "4i", 0, 0, 0.3323], ["Ca", "2a", 0, 0, 0], ["Te", "2d", 0.5, 0, 0.5], ["Te", "4j", 0.5, 0, 0.1594]]}}, "notes_on_the_results": {"notes": ["Through its 6 Te, Sr shares edges with 7 Sr and 5 Ca, and corners with 4 Sr (Sr–Te–Sr 176 to 180°) and 2 Ca. Through its 6 Te, Ca shares edges with 10 Sr and 2 Ca, and corners with 4 Sr and 2 Ca (Ca–Te–Ca 180°).", "Another structure of this formula, one from OQMD in space group P-3m1, lies 4 meV per atom below the crystal, which counts as a tie, and has nearly the same volume.", "No moments survive from a start with parallel spins.", "The band gap is indirect, from Γ to the zone-boundary point k = (0, 0, 1). The least direct gap lies at a point near k = (0, 0, 0.84). Here k is in the reciprocal axes of the conventional cell."], "on_the_method": {"known_error": "On compounds with a large volume per atom in our tests, it missed measured formation enthalpies by 0.06 eV per atom and volumes by 1.7% on average. Its competing phases and elements may have used any of our builds. Put on one zero, their energies agreed within 0.13 meV per atom in nine of ten, but about one magnetic run in fifty ended in another state."}}, "run_times": {"relaxation_and_ground_state": ["The learned potential PET-MAD, first guess at the structure, which DFT may not use (6 atoms): 11 s on 4 vCPUs (Intel Xeon).", "r²SCAN+rVV10 single point, 2 runs (6 atoms): 6 s (24 k-points) and 10 s (48 k-points, spin-polarised) on 4 vCPUs (AMD EPYC).", "r²SCAN+rVV10 relaxation (6 atoms, 48 k-points, 5 steps): 16 s on 4 vCPUs (AMD EPYC).", "r²SCAN+rVV10 relaxation (6 atoms, 200 k-points, 3 steps): 8 s on 16 vCPUs (AMD EPYC).", "r²SCAN+rVV10 single point with band energies, 3 runs (6 atoms, 48 k-points): from 10 s (bands at 18 k-points) to 16 s (bands at 78 k-points) on 4 vCPUs (AMD EPYC), summing to 38 s.", "r²SCAN+rVV10+SOC single point with band energies (6 atoms, 24 k-points, bands at 11 k-points): 9 s on 4 vCPUs (AMD EPYC).", "r²SCAN+rVV10+SOC single point with band energies (6 atoms, 24 k-points, with a search for the band edges over many further k-points): 8 s on 16 vCPUs (AMD EPYC).", "Together these used 10 vCPU-minutes."]}}